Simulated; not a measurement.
{"subject": "A step of wet etching: the In–As bond of InCl₂(H₂O)–AsH₂, attacked in water by HF, with 3 further water molecules", "context": "The cluster is a free molecule that stands for one site of InAs, with no lattice to hold it. A metal starts with at most four neighbours here, fewer than it has in many solids, and so may react far more easily than its film. Its levels include its uptake of water, which is taken to be fast, so they aren't like for like with a nonmetal's. It can take up only the case's own few waters, which it shares with any second metal, so it may still have too few. The etchant is met in dilute HF. Clusters and etchants are crossed systematically, so this needn't be a workable etch, and one step's rate isn't a film's etch rate.", "cluster_smiles": "[OH2]->[In:1]([Cl])([Cl])[AsH2:2]", "etchant_smiles": "[FH:3]", "numbered_atoms": "1 is the centre, 2 leaves it, and 3 or an atom like it attacks. Protons on N, O, S and halogens are free to move, so the names are of the starting forms.", "total_charge": 0, "method": {"search": "A learned potential (OrbMol-v2), with a correction for the solvent that we fitted to DFT, searched at random for the complexes, intermediates and saddles, with protons passing directly or by way of the other molecules. It kept only paths on which the named etchant breaks the named bond, though a water may bind the centre too, and which leave the cluster's other bonds whole. So an attack by another of the molecules, on another bond or on a capping group may be faster. Most of that search ran on a quicker network that we taught to copy the potential, which then refined the lowest. A second search tried more of the waters on each metal, and other ways of sharing them and their protons, at the minima and saddles of the likelier paths, and a third did so again at those that then seemed to decide the barrier. DFT converged those that seemed clearly lower, and ωB97M-V chose among them. B3LYP-D4 binds each of a metal's ligands about 10 kJ/mol more weakly than ωB97M-V. That, and its liking for H₃O⁺, were then allowed for in choosing those forms, the paths and the side wells. All structures are closed shells, so no path by way of radicals, or of the solid's own electrons and holes, was searched.", "structures_and_vibrations": "B3LYP-D4 in PySCF, in a C-PCM continuum of water with SMD's radii (but at least 2 Å for metals), then converged the lowest candidates, followed each saddle downhill to both its ends by relaxations in short steps, and gave the vibrations, by differences of its forces. Its basis is def2-SVP on H to F, and def2-TZVP on heavier atoms without the main groups' f functions, with diffuse functions on N, chalcogens and halogens. Every structure, vibration and energy here is from DFT or beyond. ", "energies": "Final energies are single points by PySCF, in the def2-TZVPD basis with density fitting, in SMD's continuum of water at 25 °C, with SMD18's radii for Br and I and at least 2 Å for each metal. Elements past Kr have def2's scalar-relativistic core potentials, and there is no other relativity, no spin–orbit coupling and no counterpoise correction. The second continuum is C-PCM, with 1.2 times the van der Waals radii (1.32 Å for H, and at least 2.4 Å for metals) and no surface tensions. The values in a vacuum are on the same structures. There most ions with two or more negative charges don't bind their last electrons, which only the basis holds in. CCSD(T) is a composite estimate of its basis limit in a vacuum, with ωB97M-V's solvation energy added: Hartree–Fock in quadruple zeta, MP2's correlation extrapolated from triple and quadruple zeta (both by PySCF), and Psi4's DLPNO-CCSD(T) less its local MP2 in triple zeta, with its normal cut-offs, but for a tight one on pairs and looser ones on triples. The bases are jun-cc-pV(n+d)Z for H, B to F and Al to Cl, cc-pwCVnZ for the d block, and aug-cc-pwCVnZ less its highest diffuse shell for the heavier p block, with core potentials from Cu on. The d block's outer cores and the heavier p block's d shells are correlated, and other cores are frozen. On 14 small reactions of ours, the local approximation was 0.014 eV (0.6% of their mean size) from canonical CCSD(T) on average, and at most 0.04 eV (3%), and bound every complex a little too weakly.", "charges_and_bond_orders": "Charges, Wiberg's bond orders (both in intrinsic atomic orbitals) and frontier levels are ωB97M-V's in SMD. Atoms are numbered by their lines in that point's own structure, and angles are in degrees.", "free_energies": "A free energy adds to each method's energy the zero-point and thermal terms of a rigid rotor and harmonic oscillator, with Grimme's free-rotor entropy for soft modes, at 1 mol/L. Each state is the lowest arrangement that was found for it, with no symmetry number or entropy of conformers, so values are for one bond. Changes of conformer and of hydrogen bonds, the moves of protons away from an intermediate's centre or within the reactants' and products' complexes, and a metal's uptake of water are all taken to be fast.", "barriers_and_rates": "The barrier is the largest rise in free energy along the path, from the separate reactants, their complex, or any intermediate that is reached before that rise's top. B3LYP-D4, with estimated thermal terms, judges which minima off the path are so reached. But where such a minimum seemed deep enough to raise the barrier, and its way in lay within about 30 kJ/mol of that top, ωB97M-V at 25 °C settles it for all methods. Every method's barrier is along the path that is lowest by ωB97M-V, which needn't be its own lowest. Rates are Eyring's, with no tunnelling or recrossing. The continuum is that of pure water at 25 °C at every temperature, which is a rough stand-in for a hot or concentrated bath, and its own entropy is counted in the energy. Bringing molecules together costs a gas's entropy here, so a barrier from the separate reactants probably grows too fast with temperature, by roughly 15 kJ/mol in 100 K, and these rates give no reliable activation energy."}, "known_errors": "These calculations missed their check against measurements, in every method. On 31 measured rates of molecules in water, ωB97M-V's barriers are 13 kJ/mol (17%) off on average, which is over a hundredfold in rate. It orders 49 of 53 clearly different pairs of molecules' rates rightly, but its differences are about as far off as the measured ones are large. Against 19 etch rates of Si, Ge and their compounds, each taken as one site's barrier, it's 27 kJ/mol (30%) off, and orders only 16 of 21 clear pairs rightly, so it doesn't predict selectivities. Its 22 activation energies are 30 kJ/mol (51%) too low on average. No molecule tested an oxidation, fluoride's attack on Si, or any bond of Si or Ge but Si–O, and nothing tested HfO₂, ZrO₂, a low-k film or any III–V compound but AlN. For metals, ωB97M-V's barriers are 15 kJ/mol (29%) too low on average for eight exchanges on dissolved Al and Ga. Against nine etch rates of metals' oxides they are 44 (54%) too low, and order only 8 of 14 clear pairs rightly. In our own tests, three new searches in place of the one, with an earlier and less thorough way of following them up, moved 102 barriers by 4 kJ/mol (6%) on average, 13 of them by over 10, and by at most 26. Converging and vibrating the structures again in a triple-zeta basis on every atom moved 21 smaller cases' barriers by 1.2 kJ/mol (1.4%) on average, and by at most 4. The forces leave out the grid's response. Adding it, on a finer grid, moved 34 structures' free energies by 0.3 kJ/mol on average (0.4% of a typical barrier), and by at most 3.", "separate_reactants": {"about": "The zero of every level is the cluster alone at 1 mol/L, and the etchant together with its waters at 1 mol/L, each in the continuum. Its metal has taken up no more water there, so the other levels include any that it then binds.", "cluster": {"centre": "In2", "centre's_charge": 1.06, "centre's_neighbours": [{"atoms": "In2–As5", "group": "AsH₂, which leaves", "length_ang": 2.589, "bond_order": 0.97, "charge": -0.1}, {"atoms": "In2–O1", "group": "OH₂", "length_ang": 2.302, "bond_order": 0.25, "charge": -0.72, "hydrogen_bonds_accepted": 0, "angle_from_the_leaving_atom": 106}, {"atoms": "In2–Cl3", "group": "Cl", "length_ang": 2.446, "bond_order": 0.67, "charge": -0.55, "hydrogen_bonds_accepted": 0, "angle_from_the_leaving_atom": 126}, {"atoms": "In2–Cl4", "group": "Cl", "length_ang": 2.449, "bond_order": 0.67, "charge": -0.55, "hydrogen_bonds_accepted": 0, "angle_from_the_leaving_atom": 123}], "highest_filled_eV": -9.009, "lowest_empty_eV": 0.092}, "etchant_with_its_waters": {"molecules": "HF + 3 H₂O", "highest_filled_eV": -11.694}}, "mechanism": "binding first: the metal takes a new group, beside its waters or in place of one, and the bond breaks afterwards", "lowest_path_found": [{"point": "the reactants' complex", "molecules": "AsInH₄OCl₂ + HF + 3 H₂O", "free_energy_at_25_C_kJ_per_mol": {"ωB97M-V": 14.4, "PBE0-D3(BJ)": 8.7, "r²SCAN-D4": 10.2, "LC-ωPBE-D3(BJ)": 12.3, "ωB97M-V in C-PCM": 16.8}, "energy_without_thermal_terms_by_ωB97M-V_kJ_per_mol": -44.4, "centre": "In2", "centre's_charge": 1.04, "centre's_neighbours": [{"atoms": "In2–As5", "group": "AsH₂, which leaves", "length_ang": 2.587, "bond_order": 0.97, "charge": -0.11}, {"atoms": "In2–O1", "group": "OH₂", "length_ang": 2.227, "bond_order": 0.31, "charge": -0.76, "hydrogen_bonds_accepted": 0, "angle_from_the_leaving_atom": 107}, {"atoms": "In2–Cl3", "group": "Cl", "length_ang": 2.486, "bond_order": 0.61, "charge": -0.54, "hydrogen_bonds_accepted": 1, "angle_from_the_leaving_atom": 117}, {"atoms": "In2–Cl4", "group": "Cl", "length_ang": 2.44, "bond_order": 0.69, "charge": -0.53, "hydrogen_bonds_accepted": 0, "angle_from_the_leaving_atom": 130}]}, {"point": "saddle 1", "what": "Between the two ends of its descents, In2–F6 forms and H14 moves from F6 to O8.", "unstable_mode_per_cm": "69i", "that_mode_mostly_changes": ["In2–F6", "F6–H14", "O8–H14"], "free_energy_at_25_C_kJ_per_mol": {"ωB97M-V": 30.0, "PBE0-D3(BJ)": 30.3, "r²SCAN-D4": 21.0, "LC-ωPBE-D3(BJ)": 30.5, "ωB97M-V in C-PCM": 28.5}, "energy_without_thermal_terms_by_ωB97M-V_kJ_per_mol": -25.8, "centre": "In2", "centre's_charge": 1.04, "centre's_neighbours": [{"atoms": "In2–As5", "group": "AsH₂, which leaves", "length_ang": 2.599, "bond_order": 0.96, "charge": -0.12}, {"atoms": "In2–O1", "group": "OH₂", "length_ang": 2.251, "bond_order": 0.29, "charge": -0.73, "hydrogen_bonds_accepted": 0, "angle_from_the_leaving_atom": 128}, {"atoms": "In2–Cl3", "group": "Cl", "length_ang": 2.524, "bond_order": 0.59, "charge": -0.59, "hydrogen_bonds_accepted": 0, "angle_from_the_leaving_atom": 111}, {"atoms": "In2–Cl4", "group": "Cl", "length_ang": 2.482, "bond_order": 0.61, "charge": -0.53, "hydrogen_bonds_accepted": 1, "angle_from_the_leaving_atom": 123}, {"atoms": "In2–F6", "group": "F", "length_ang": 2.52, "bond_order": 0.15, "charge": -0.59, "hydrogen_bonds_accepted": 2, "angle_from_the_leaving_atom": 85}], "other_changing_bonds": [{"atoms": "F6–H14", "length_ang": 1.186, "bond_order": 0.36}, {"atoms": "O8–H14", "length_ang": 1.164, "bond_order": 0.46}]}, {"point": "intermediate 1", "what": "an intermediate with the bond whole, and a new group other than water on the metal", "molecules": "AsInH₂Cl₂F⁻ + H₃O⁺ + 3 H₂O", "free_energy_at_25_C_kJ_per_mol": {"ωB97M-V": 16.6, "PBE0-D3(BJ)": 9.2, "r²SCAN-D4": 7.9, "LC-ωPBE-D3(BJ)": 13.8, "ωB97M-V in C-PCM": 17.4}, "energy_without_thermal_terms_by_ωB97M-V_kJ_per_mol": -45.2, "centre": "In2", "centre's_charge": 1.06, "centre's_neighbours": [{"atoms": "In2–As5", "group": "AsH₂, which leaves", "length_ang": 2.591, "bond_order": 0.94, "charge": -0.12}, {"atoms": "In2–Cl3", "group": "Cl", "length_ang": 2.449, "bond_order": 0.68, "charge": -0.54, "hydrogen_bonds_accepted": 0, "angle_from_the_leaving_atom": 126}, {"atoms": "In2–Cl4", "group": "Cl", "length_ang": 2.486, "bond_order": 0.61, "charge": -0.55, "hydrogen_bonds_accepted": 1, "angle_from_the_leaving_atom": 117}, {"atoms": "In2–F6", "group": "F", "length_ang": 2.125, "bond_order": 0.34, "charge": -0.65, "hydrogen_bonds_accepted": 1, "angle_from_the_leaving_atom": 113}]}, {"point": "saddle 2", "what": "Between the two ends of its descents, H14 moves from O9 to As5.", "unstable_mode_per_cm": "691i", "that_mode_mostly_changes": ["O9–H14", "As5–H14"], "free_energy_at_25_C_kJ_per_mol": {"ωB97M-V": 69.1, "PBE0-D3(BJ)": 59.0, "r²SCAN-D4": 55.7, "LC-ωPBE-D3(BJ)": 50.5, "ωB97M-V in C-PCM": 85.7}, "energy_without_thermal_terms_by_ωB97M-V_kJ_per_mol": 19.6, "centre": "In2", "centre's_charge": 1.16, "centre's_neighbours": [{"atoms": "In2–As5", "group": "AsH₃, which leaves", "length_ang": 2.583, "bond_order": 0.78, "charge": 0.18}, {"atoms": "In2–Cl3", "group": "Cl", "length_ang": 2.419, "bond_order": 0.71, "charge": -0.52, "hydrogen_bonds_accepted": 0, "angle_from_the_leaving_atom": 120}, {"atoms": "In2–Cl4", "group": "Cl", "length_ang": 2.418, "bond_order": 0.71, "charge": -0.52, "hydrogen_bonds_accepted": 0, "angle_from_the_leaving_atom": 121}, {"atoms": "In2–F6", "group": "F", "length_ang": 2.104, "bond_order": 0.35, "charge": -0.65, "hydrogen_bonds_accepted": 2, "angle_from_the_leaving_atom": 105}], "other_changing_bonds": [{"atoms": "As5–H14", "length_ang": 1.64, "bond_order": 0.7}, {"atoms": "O9–H14", "length_ang": 1.442, "bond_order": 0.24}]}, {"point": "intermediate 2", "what": "an intermediate with the bond whole, and a new group other than water on the metal", "molecules": "AsInH₇O₂Cl₂F + 2 H₂O", "free_energy_at_25_C_kJ_per_mol": {"ωB97M-V": 16.0, "PBE0-D3(BJ)": 32.7, "r²SCAN-D4": 15.6, "LC-ωPBE-D3(BJ)": 6.4, "ωB97M-V in C-PCM": 15.7}, "energy_without_thermal_terms_by_ωB97M-V_kJ_per_mol": -44.6, "centre": "In2", "centre's_charge": 1.23, "centre's_neighbours": [{"atoms": "In2–As5", "group": "AsH₃, which leaves", "length_ang": 2.736, "bond_order": 0.52, "charge": 0.3}, {"atoms": "In2–O1", "group": "OH₂", "length_ang": 2.329, "bond_order": 0.24, "charge": -0.74, "hydrogen_bonds_accepted": 0, "angle_from_the_leaving_atom": 83}, {"atoms": "In2–Cl3", "group": "Cl", "length_ang": 2.488, "bond_order": 0.62, "charge": -0.58, "hydrogen_bonds_accepted": 0, "angle_from_the_leaving_atom": 97}, {"atoms": "In2–Cl4", "group": "Cl", "length_ang": 2.488, "bond_order": 0.62, "charge": -0.58, "hydrogen_bonds_accepted": 0, "angle_from_the_leaving_atom": 96}, {"atoms": "In2–F6", "group": "F", "length_ang": 2.103, "bond_order": 0.37, "charge": -0.68, "hydrogen_bonds_accepted": 1, "angle_from_the_leaving_atom": 164}, {"atoms": "In2–O7", "group": "OH₂", "length_ang": 2.332, "bond_order": 0.24, "charge": -0.74, "hydrogen_bonds_accepted": 0, "angle_from_the_leaving_atom": 84}], "imaginary_modes_counted_as_real_per_cm": ["72i"]}, {"point": "saddle 3", "what": "Between the two ends of its descents, In2–As5 breaks.", "unstable_mode_per_cm": "28i", "that_mode_mostly_changes": ["In2–As5"], "free_energy_at_25_C_kJ_per_mol": {"ωB97M-V": 36.4, "PBE0-D3(BJ)": 55.1, "r²SCAN-D4": 38.3, "LC-ωPBE-D3(BJ)": 33.9, "ωB97M-V in C-PCM": 38.0}, "energy_without_thermal_terms_by_ωB97M-V_kJ_per_mol": -19.0, "centre": "In2", "centre's_charge": 1.35, "centre's_neighbours": [{"atoms": "In2–As5", "group": "AsH₃, which leaves", "length_ang": 3.712, "bond_order": 0.1, "charge": 0.15}, {"atoms": "In2–O1", "group": "OH₂", "length_ang": 2.231, "bond_order": 0.3, "charge": -0.73, "hydrogen_bonds_accepted": 0, "angle_from_the_leaving_atom": 65}, {"atoms": "In2–Cl3", "group": "Cl", "length_ang": 2.426, "bond_order": 0.7, "charge": -0.52, "hydrogen_bonds_accepted": 0, "angle_from_the_leaving_atom": 82}, {"atoms": "In2–Cl4", "group": "Cl", "length_ang": 2.44, "bond_order": 0.69, "charge": -0.54, "hydrogen_bonds_accepted": 0, "angle_from_the_leaving_atom": 88}, {"atoms": "In2–F6", "group": "F", "length_ang": 2.06, "bond_order": 0.41, "charge": -0.67, "hydrogen_bonds_accepted": 1, "angle_from_the_leaving_atom": 163}, {"atoms": "In2–O9", "group": "OH₂", "length_ang": 2.283, "bond_order": 0.27, "charge": -0.73, "hydrogen_bonds_accepted": 0, "angle_from_the_leaving_atom": 80}]}, {"point": "the products' complex", "molecules": "InH₆O₃Cl₂F + AsH₃ + H₂O", "free_energy_at_25_C_kJ_per_mol": {"ωB97M-V": 19.0, "PBE0-D3(BJ)": 45.0, "r²SCAN-D4": 24.0, "LC-ωPBE-D3(BJ)": 17.2, "ωB97M-V in C-PCM": 18.4}, "energy_without_thermal_terms_by_ωB97M-V_kJ_per_mol": -34.1, "centre": "In2", "centre's_charge": 1.36, "centre's_neighbours": [{"atoms": "In2–As5", "group": "AsH₃, which leaves", "length_ang": 4.794, "bond_order": 0, "charge": 0.12}, {"atoms": "In2–O1", "group": "OH₂", "length_ang": 2.298, "bond_order": 0.26, "charge": -0.74, "hydrogen_bonds_accepted": 0}, {"atoms": "In2–Cl3", "group": "Cl", "length_ang": 2.466, "bond_order": 0.64, "charge": -0.57, "hydrogen_bonds_accepted": 0}, {"atoms": "In2–Cl4", "group": "Cl", "length_ang": 2.466, "bond_order": 0.64, "charge": -0.57, "hydrogen_bonds_accepted": 0}, {"atoms": "In2–F6", "group": "F", "length_ang": 2.067, "bond_order": 0.42, "charge": -0.73, "hydrogen_bonds_accepted": 0}, {"atoms": "In2–O7", "group": "OH₂", "length_ang": 2.307, "bond_order": 0.24, "charge": -0.72, "hydrogen_bonds_accepted": 0}, {"atoms": "In2–O8", "group": "OH₂", "length_ang": 2.279, "bond_order": 0.27, "charge": -0.73, "hydrogen_bonds_accepted": 0}], "imaginary_modes_counted_as_real_per_cm": ["6i"]}], "barrier": {"at_25_C_kJ_per_mol": {"ωB97M-V": 69.1, "PBE0-D3(BJ)": 59.0, "r²SCAN-D4": 55.7, "LC-ωPBE-D3(BJ)": 50.5, "ωB97M-V in C-PCM": 85.7}, "range_over_the_methods_kJ_per_mol": 35.2, "that_range_as_percent_of_ωB97M-V's_barrier": 51, "by_ωB97M-V_it_runs": "from the separate reactants to saddle 2", "its_parts_by_ωB97M-V_kJ_per_mol": {"energy_in_a_vacuum": 15.1, "the_continuum": 4.5, "zero_point_energy": -3.1, "thermal_enthalpy": 0.4, "minus_T_times_entropy": 52.2}, "the_same_rise_by_the_structures'_B3LYP-D4_kJ_per_mol": 58.9}, "rates": [{"celsius": 25, "barrier_by_ωB97M-V_kJ_per_mol": 69.1, "log10_of_the_rate_per_second_with_1_mol_per_L_of_etchant": {"ωB97M-V": 0.7, "PBE0-D3(BJ)": 2.5, "r²SCAN-D4": 3.0, "LC-ωPBE-D3(BJ)": 3.9, "ωB97M-V in C-PCM": -2.2}}, {"celsius": 80, "barrier_by_ωB97M-V_kJ_per_mol": 79.3, "log10_of_the_rate_per_second_with_1_mol_per_L_of_etchant": {"ωB97M-V": 1.1, "PBE0-D3(BJ)": 2.6, "r²SCAN-D4": 3.1, "LC-ωPBE-D3(BJ)": 3.9, "ωB97M-V in C-PCM": -1.3}}], "another_path": {"mechanism": "binding first: the metal takes a new group, beside its waters or in place of one, and the bond breaks afterwards", "points": ["the reactants' complex", {"point": "saddle 4", "what": "Between the two ends of its descents, H14 moves from F6 to O7 and H16 moves from O7 to As5.", "unstable_mode_per_cm": "943i", "that_mode_mostly_changes": ["O7–H16", "As5–H16"], "free_energy_at_25_C_kJ_per_mol": {"ωB97M-V": 78.6, "PBE0-D3(BJ)": 69.9, "r²SCAN-D4": 60.2, "LC-ωPBE-D3(BJ)": 61.2, "ωB97M-V in C-PCM": 86.4}, "energy_without_thermal_terms_by_ωB97M-V_kJ_per_mol": 26.0, "centre": "In2", "centre's_charge": 1.16, "centre's_neighbours": [{"atoms": "In2–As5", "group": "AsH₃, which leaves", "length_ang": 2.602, "bond_order": 0.76, "charge": 0.11}, {"atoms": "In2–O1", "group": "OH₂", "length_ang": 2.226, "bond_order": 0.31, "charge": -0.74, "hydrogen_bonds_accepted": 0, "angle_from_the_leaving_atom": 122}, {"atoms": "In2–Cl3", "group": "Cl", "length_ang": 2.523, "bond_order": 0.59, "charge": -0.59, "hydrogen_bonds_accepted": 0, "angle_from_the_leaving_atom": 104}, {"atoms": "In2–Cl4", "group": "Cl", "length_ang": 2.435, "bond_order": 0.69, "charge": -0.54, "hydrogen_bonds_accepted": 0, "angle_from_the_leaving_atom": 126}, {"atoms": "In2–O8", "group": "OH₂", "length_ang": 2.352, "bond_order": 0.24, "charge": -0.76, "hydrogen_bonds_accepted": 0, "angle_from_the_leaving_atom": 87}], "other_changing_bonds": [{"atoms": "As5–H16", "length_ang": 1.679, "bond_order": 0.65}, {"atoms": "F6–H14", "length_ang": 1.48, "bond_order": 0.18}, {"atoms": "O7–H14", "length_ang": 1.023, "bond_order": 0.66}, {"atoms": "O7–H16", "length_ang": 1.368, "bond_order": 0.29}]}, {"point": "intermediate 3", "what": "an intermediate with the bond whole, and no new group other than water on the metal", "molecules": "AsInH₉O₃Cl₂⁺ + F⁻ + H₂O", "free_energy_at_25_C_kJ_per_mol": {"ωB97M-V": 20.7, "PBE0-D3(BJ)": 33.4, "r²SCAN-D4": 16.7, "LC-ωPBE-D3(BJ)": 7.4, "ωB97M-V in C-PCM": 28.0}, "energy_without_thermal_terms_by_ωB97M-V_kJ_per_mol": -39.9, "centre": "In2", "centre's_charge": 1.21, "centre's_neighbours": [{"atoms": "In2–As5", "group": "AsH₃, which leaves", "length_ang": 2.721, "bond_order": 0.55, "charge": 0.32}, {"atoms": "In2–O1", "group": "OH₂", "length_ang": 2.279, "bond_order": 0.28, "charge": -0.75, "hydrogen_bonds_accepted": 0, "angle_from_the_leaving_atom": 167}, {"atoms": "In2–Cl3", "group": "Cl", "length_ang": 2.48, "bond_order": 0.63, "charge": -0.57, "hydrogen_bonds_accepted": 0, "angle_from_the_leaving_atom": 99}, {"atoms": "In2–Cl4", "group": "Cl", "length_ang": 2.485, "bond_order": 0.62, "charge": -0.57, "hydrogen_bonds_accepted": 0, "angle_from_the_leaving_atom": 98}, {"atoms": "In2–O7", "group": "OH₂", "length_ang": 2.287, "bond_order": 0.27, "charge": -0.75, "hydrogen_bonds_accepted": 0, "angle_from_the_leaving_atom": 87}, {"atoms": "In2–O8", "group": "OH₂", "length_ang": 2.291, "bond_order": 0.27, "charge": -0.75, "hydrogen_bonds_accepted": 0, "angle_from_the_leaving_atom": 88}], "imaginary_modes_counted_as_real_per_cm": ["14i"]}, {"point": "saddle 5", "what": "Between the two ends of its descents, In2–F6 forms.", "unstable_mode_per_cm": "90i", "that_mode_mostly_changes": ["In2–F6"], "free_energy_at_25_C_kJ_per_mol": {"ωB97M-V": 58.3, "PBE0-D3(BJ)": 67.3, "r²SCAN-D4": 55.2, "LC-ωPBE-D3(BJ)": 43.3, "ωB97M-V in C-PCM": 74.8}, "energy_without_thermal_terms_by_ωB97M-V_kJ_per_mol": -3.5, "centre": "In2", "centre's_charge": 1.19, "centre's_neighbours": [{"atoms": "In2–As5", "group": "AsH₃, which leaves", "length_ang": 2.671, "bond_order": 0.61, "charge": 0.34}, {"atoms": "In2–O1", "group": "OH₂", "length_ang": 2.3, "bond_order": 0.27, "charge": -0.76, "hydrogen_bonds_accepted": 0, "angle_from_the_leaving_atom": 84}, {"atoms": "In2–Cl3", "group": "Cl", "length_ang": 2.481, "bond_order": 0.64, "charge": -0.56, "hydrogen_bonds_accepted": 0, "angle_from_the_leaving_atom": 96}, {"atoms": "In2–Cl4", "group": "Cl", "length_ang": 2.433, "bond_order": 0.69, "charge": -0.54, "hydrogen_bonds_accepted": 0, "angle_from_the_leaving_atom": 114}, {"atoms": "In2–F6", "group": "F", "length_ang": 2.907, "bond_order": 0.09, "charge": -0.71, "hydrogen_bonds_accepted": 2, "angle_from_the_leaving_atom": 85}, {"atoms": "In2–O8", "group": "OH₂", "length_ang": 2.217, "bond_order": 0.32, "charge": -0.77, "hydrogen_bonds_accepted": 0, "angle_from_the_leaving_atom": 139}]}, "intermediate 2", "saddle 3", "the products' complex"], "barrier_at_25_C_kJ_per_mol": {"ωB97M-V": 78.6, "PBE0-D3(BJ)": 69.9, "r²SCAN-D4": 60.2, "LC-ωPBE-D3(BJ)": 61.2, "ωB97M-V in C-PCM": 86.4}}, "net_reaction": {"about": "That bond's reaction with the neutral reagent, between separate molecules in the continuum with no explicit water, each at 1 mol/L but for water, which is pure. Against eight measured equilibria, ωB97M-V's net reactions are 28 kJ/mol (109%) too favourable for the four in which HF replaces a borate's OH, and 6 (47%) off on average for the rest. Against the NBS tables (Wagman et al., J. Phys. Chem. Ref. Data 11, Suppl. 2, 1982), ωB97M-V in SMD hydrates a lone HF 14 kJ/mol (43%) too weakly, and a water 4 kJ/mol (16%) too strongly, which by itself makes the side with HF too high.", "smiles": "F + [OH2]->[In]([Cl])([Cl])[AsH2] >> [AsH3] + [OH2]->[In]([F])([Cl])[Cl]", "free_energy_at_25_C_kJ_per_mol": {"ωB97M-V": 14.4, "PBE0-D3(BJ)": 27.5, "r²SCAN-D4": 14.5, "LC-ωPBE-D3(BJ)": 6.4, "CCSD(T)": 16.5, "ωB97M-V in C-PCM": 18.4}, "energy_without_thermal_terms_by_ωB97M-V_kJ_per_mol": 26.2}, "other_saddles_or_held_points": {"about": "These are the structures' own B3LYP-D4 energies, with no thermal terms, above the reactants' complex. None is on the paths above.", "list": [{"between": ["the reactants' complex", "intermediate 2"], "is_a_saddle": true, "energy_kJ_per_mol": 73.3, "changing_bonds_ang": ["In–F 2.16", "As–H 1.72", "O–H 1.32"]}]}, "starts_in_the_search": 9518, "doubts": ["Some of these results are doubtful; see the notes after them."], "series": ["InCl₂(H₂O) bound to an element of group V, in which what changes is the group that leaves", "InCl₂(H₂O)–AsH₂ with each etchant"], "structures_ang": {"the separate cluster": ["O -0.524 0.337 1.887", "In -0.315 -0.318 -0.310", "Cl -2.644 0.246 -0.800", "Cl -0.391 -2.733 0.087", "As 1.775 0.906 -1.223", "H 0.308 0.276 2.389", "H -1.181 -0.153 2.412", "H 0.927 1.670 -2.238", "H 2.046 -0.232 -2.205"], "the reactants' complex": ["O 0.435 -1.367 0.133", "In 1.669 0.136 1.218", "Cl 1.709 1.928 -0.504", "Cl 3.807 -0.975 0.830", "As 0.442 0.662 3.434", "F -1.359 0.233 -3.162", "O -2.002 -0.358 0.842", "O 0.731 -1.422 -2.508", "O -1.427 1.472 -1.102", "H 0.557 -1.383 -0.863", "H -0.513 -1.144 0.306", "H 1.329 -0.299 4.221", "H 1.354 1.853 3.715", "H -1.403 0.768 -2.280", "H -1.851 -0.044 1.751", "H -2.865 -0.801 0.855", "H 1.557 -0.984 -2.764", "H 0.018 -0.839 -2.848", "H -1.693 0.852 -0.376", "H -0.497 1.713 -0.899"], "saddle 1": ["O -0.028 2.680 -0.359", "In -1.186 0.766 -0.615", "Cl -2.719 2.154 -2.063", "Cl 0.061 -0.329 -2.461", "As -2.517 -0.548 1.189", "F 0.846 0.173 0.754", "O 0.082 -3.172 -0.945", "O 0.675 -2.096 1.339", "O 2.532 2.005 -0.183", "H -0.229 3.325 -1.058", "H 0.969 2.568 -0.339", "H -1.932 0.310 2.309", "H -3.737 0.358 1.039", "H 0.767 -0.967 1.068", "H 0.070 -2.381 -1.524", "H 0.784 -3.738 -1.304", "H 0.450 -2.582 0.474", "H -0.099 -2.200 1.921", "H 3.037 2.471 0.501", "H 2.175 1.202 0.257"], "intermediate 1": ["O -1.164 -0.334 1.979", "In -1.532 0.488 -1.971", "Cl -2.818 0.327 -4.049", "Cl -3.324 0.636 -0.254", "As 0.560 1.969 -1.592", "F -1.126 -1.586 -1.746", "O 1.194 1.088 1.698", "O 2.218 -1.224 0.588", "O -0.176 -2.153 0.482", "H -0.397 0.287 1.965", "H -1.851 0.087 1.423", "H -0.040 3.129 -2.379", "H 1.274 1.393 -2.810", "H 0.810 -1.871 0.485", "H 1.125 1.652 0.903", "H 1.611 1.642 2.376", "H -0.632 -1.472 1.115", "H 2.812 -1.715 1.177", "H -0.551 -1.960 -0.452", "H 2.008 -0.382 1.060"], "saddle 2": ["O 2.292 0.861 0.316", "In 0.356 -1.890 -1.652", "Cl -0.167 -4.250 -1.553", "Cl 2.307 -1.656 -3.060", "As -1.559 -0.161 -1.762", "F 1.221 -1.614 0.246", "O -0.696 -1.186 2.097", "O 0.323 2.688 0.820", "O -1.813 1.057 1.045", "H 2.694 0.990 -0.557", "H 1.925 -0.052 0.292", "H -2.766 -0.860 -2.315", "H -1.220 0.811 -2.854", "H -1.805 0.555 -0.307", "H 0.042 -1.370 1.471", "H -1.057 1.708 1.014", "H 0.574 3.150 1.635", "H 1.060 2.047 0.646", "H -1.437 0.263 1.513", "H -0.276 -1.090 2.965"], "intermediate 2": ["O -0.930 1.238 -0.467", "In -0.451 -0.962 -1.062", "Cl 0.268 -3.327 -1.343", "Cl -1.543 -0.537 -3.256", "As -2.763 -1.490 0.303", "F 1.404 -0.180 -1.670", "O 0.511 -1.017 1.062", "O 2.844 1.619 -0.424", "O 0.928 1.613 1.444", "H -0.320 1.537 0.258", "H -0.789 1.855 -1.202", "H -2.827 -1.002 1.723", "H -3.151 -2.932 0.474", "H 3.689 1.213 -0.181", "H 1.363 -1.482 1.060", "H 0.710 -0.095 1.374", "H -4.031 -0.912 -0.261", "H 2.348 0.916 -0.923", "H 1.740 1.742 0.883", "H 0.999 2.203 2.209"], "saddle 3": ["O -0.695 1.171 -0.453", "In 1.339 0.645 0.299", "Cl 3.435 -0.475 -0.189", "Cl 2.028 2.948 -0.121", "As 0.895 0.254 -3.365", "F 0.985 0.739 2.326", "O -2.094 -0.705 0.841", "O -1.453 0.245 3.265", "O 0.411 -1.441 0.228", "H -1.383 0.549 -0.088", "H -0.672 1.029 -1.421", "H 0.265 0.370 -4.746", "H 1.315 -1.196 -3.558", "H -2.016 -0.416 1.790", "H -0.521 0.429 2.990", "H -2.980 -1.078 0.719", "H -1.384 -0.406 3.979", "H 2.237 0.818 -3.809", "H 0.836 -2.074 0.830", "H -0.549 -1.406 0.482"], "the products' complex": ["O -1.101 -1.153 1.809", "In 0.133 -1.918 0.029", "Cl 1.046 -3.625 1.556", "Cl 1.551 -2.277 -1.957", "As 1.898 2.316 -1.363", "F -1.562 -2.909 -0.617", "O 1.618 -0.382 0.900", "O -0.725 -0.064 -0.982", "O -2.700 0.752 0.713", "H -1.586 -1.859 2.266", "H -1.779 -0.485 1.538", "H 1.856 2.452 -2.877", "H 3.402 2.520 -1.270", "H -0.063 0.644 -1.108", "H 2.514 -0.734 1.033", "H 1.728 0.397 0.315", "H 1.559 3.774 -1.098", "H -1.465 0.343 -0.467", "H -3.625 0.563 0.486", "H -2.700 1.645 1.093"], "saddle 4": ["O -1.280 1.748 0.940", "In 0.547 0.748 1.727", "Cl 1.422 3.092 2.055", "Cl 0.191 0.217 4.077", "As 2.303 -0.342 0.147", "F -1.244 -1.523 -1.210", "O 1.043 -1.894 -2.142", "O -0.816 -1.117 1.285", "O -1.803 0.977 -1.489", "H -1.515 1.472 -0.011", "H -1.166 2.714 0.924", "H 3.273 0.742 -0.235", "H 3.173 -1.190 1.034", "H 0.079 -1.761 -1.827", "H 1.138 -1.379 -2.961", "H 1.707 -1.200 -1.167", "H -1.683 -1.083 1.719", "H -1.000 -1.287 0.309", "H -2.736 1.076 -1.730", "H -1.635 -0.009 -1.448"], "intermediate 3": ["O 0.879 1.779 -0.906", "In 1.150 -0.384 -0.244", "Cl 2.253 -0.887 -2.407", "Cl 3.136 0.252 1.106", "As 0.880 -2.929 0.681", "F -1.530 1.795 -1.677", "O -0.149 0.282 1.517", "O -0.906 -0.628 -1.224", "O -2.163 1.862 0.841", "H 1.495 2.031 -1.613", "H -0.054 1.908 -1.278", "H 0.730 -3.082 2.168", "H -0.304 -3.705 0.176", "H -1.547 -1.026 -0.613", "H 0.374 0.722 2.207", "H -0.903 0.911 1.293", "H 2.007 -3.879 0.392", "H -1.274 0.282 -1.466", "H -2.000 1.933 -0.140", "H -2.074 2.763 1.186"], "saddle 5": ["O 0.242 -0.744 1.073", "In -1.439 0.284 -0.113", "Cl -2.846 1.609 -1.670", "Cl -2.914 0.097 1.813", "As -1.329 -1.910 -1.633", "F 0.852 1.148 -1.679", "O 1.086 1.400 2.601", "O -0.246 2.108 0.289", "O 2.064 -0.946 -0.870", "H 0.618 -0.110 1.727", "H 1.864 -1.677 -1.474", "H -0.667 -1.726 -2.965", "H -2.660 -2.495 -2.000", "H 0.280 2.002 1.118", "H 0.666 1.592 3.455", "H 2.029 1.590 2.729", "H -0.593 -3.076 -1.045", "H 0.382 1.911 -0.495", "H 0.977 -0.924 0.418", "H 1.634 -0.134 -1.279"]}, "notes_on_the_results": {"doubts": ["For saddle 3: the surface is so flat that the vibrations don't confirm it as a saddle."]}, "run_times": ["search by a learned potential (OrbMol-v2) plus a model of solvation, 5 runs (11 to 20 atoms): 125 to 1,159 s each on 16 vCPUs (AMD EPYC).", "convergence of saddles, with the descents to their ends, by B3LYP-D4 in C-PCM water, in PySCF, 8 runs (20 atoms): 446 to 1,262 s each on 8 vCPUs (AMD EPYC, Intel Xeon).", "relaxation of the lowest candidates by B3LYP-D4 in C-PCM water, in PySCF, 9 runs (20 atoms): 60 to 760 s each on 8 vCPUs (AMD EPYC, Intel Xeon).", "vibrations by B3LYP-D4 in C-PCM water, in PySCF, 12 runs (20 atoms): 487 to 781 s each on 16 vCPUs (AMD EPYC, Intel Xeon).", "def2-TZVPD single points in PySCF, in four functionals in SMD water, and in ωB97M-V also in C-PCM and a vacuum, 20 runs (2 to 20 atoms): 11 to 944 s each on 4 vCPUs (AMD EPYC, Intel Xeon).", "search by a learned potential (OrbMol-v2) plus a model of solvation, 4 runs (2 to 9 atoms): 11 to 188 s each on 4 vCPUs (AMD EPYC).", "relaxation of the lowest candidates by B3LYP-D4 in C-PCM water, in PySCF, 9 runs (2 to 11 atoms): 12 to 174 s each on 4 vCPUs (AMD EPYC, Intel Xeon).", "vibrations by B3LYP-D4 in C-PCM water, in PySCF, 6 runs (2 to 11 atoms): 7 to 259 s each on 4 vCPUs (AMD EPYC, Intel Xeon)."]}